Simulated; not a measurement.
{"formula": "Bi2WO4(TeO3)2", "space_group": "C2/c", "property": "phonon spectrum", "method": {"name": "harmonic phonons by finite displacements in r²SCAN+rVV10", "program": "The DFT code for the forces and phonopy 4.13 for the interpolation, with our own scripts for the force constants and sums", "known_error": "In our tests of r²SCAN on insulators without moments, the highest optical frequency at Γ, without any longitudinal shift, was typically 1.3% from the measured one (91 crystals) and the entropy at 298 K 1.2% (62), with nine in ten within about 6 and 4%, but one soft polar mode was 30% too low."}, "notes": ["The force constants are from frozen waves at 6 distinct wavevectors, on a superlattice that is at least 11 Å across.", "The LO–TO splitting is from Born charges and ε∞ found by perturbation theory with r²SCAN.", "The optical frequencies at Γ are without the shift of the longitudinal modes.", "The sums over the modes are given whether or not the crystal survives to each temperature, and leave out anharmonicity and thermal expansion.", "An instability between the calculated wavevectors could be missed, as could a weak one to a uniform strain.", "The Debye temperature is that of a Debye spectrum with the same mean frequency, and can lie far from the usual one, which rests on the sound waves.", "The dispersion's lines are in the reciprocal axes of the conventional cell, and run from Γ up to the wave that doubles the primitive cell. A point with * is interpolated, which is least sure for the lowest branches, and can make a real mode imaginary. At ζ = 0 the longitudinal modes have their shift for that direction.", "Wavevectors q are in the reciprocal axes of the conventional cell.", "The vibrations are calculated without spin–orbit coupling, which can shift them with such heavy atoms.", "The remaining notes are on the crystal's structure and ground state.", "Without spin–orbit coupling, a wide gap in r²SCAN+rVV10 of an oxide of Bi is typically within about 10% of the measured edge of absorption.", "With spin–orbit coupling a gap in r²SCAN+rVV10 is usually too narrow, so it needn't be nearer the real one than the gap without."], "caution": "Some of these results are doubtful; see the notes after them.", "structure": {"cell": {"a": 12.478, "b": 5.584, "c": 12.224, "beta": 91.19}, "sites": [["Bi", "8f", 0.0921, 0.2443, 0.0463], ["W", "4e", 0, 0.8142, 0.25], ["Te", "8f", 0.1928, 0.2682, 0.3581], ["O", "8f", 0.0021, 0.0961, 0.8998], ["O", "8f", 0.0761, 0.3942, 0.4383], ["O", "8f", 0.1101, 0.3849, 0.7409], ["O", "8f", 0.1156, 0.1096, 0.2453], ["O", "8f", 0.2186, -0.0024, 0.4499]], "relaxed_in": "r²SCAN+rVV10", "starting_structure": "a calculated one from the Materials Project"}, "values": {"has_imaginary_modes": false, "highest_frequency_cm-1": 899, "optical_frequencies_at_gamma_cm-1": [43, 46, 58, 67, 77, 79, 80, 85, 89, 92, 96, 101, 102, 114, 115, 119, 121, 128, 133, 137, 140, 141, 146, 146, 148, 155, 161, 170, 172, 180, 186, 190, 198, 224, 225, 226, 232, 243, 246, 264, 268, 277, 281, 283, 291, 292, 294, 302, 308, 311, 334, 335, 335, 363, 371, 375, 392, 393, 397, 413, 422, 433, 448, 451, 457, 473, 473, 547, 574, 576, 588, 589, 627, 629, 644, 647, 690, 692, 719, 726, 733, 742, 747, 771, 783, 889, 892], "highest_longitudinal_frequency_at_gamma_cm-1": 899, "frequencies_at_zone_boundary_cm-1": {"q = (0, 0, 1/2)": [25, 25, 28, 28, 53, 53, 72, 72, 84, 84, 86, 86, 94, 94, 100, 100, 115, 115, 121, 121, 132, 132, 136, 136, 152, 152, 155, 155, 159, 159, 170, 170, 189, 189, 202, 202, 208, 208, 241, 241, 254, 254, 267, 267, 276, 276, 290, 290, 294, 294, 307, 307, 324, 324, 340, 340, 366, 366, 384, 384, 397, 397, 416, 416, 447, 447, 451, 451, 478, 478, 575, 575, 586, 586, 623, 623, 650, 650, 690, 690, 721, 721, 737, 737, 744, 744, 780, 780, 890, 890], "q = (1, 0, 0)": [39, 45, 48, 49, 55, 63, 67, 75, 78, 83, 84, 88, 89, 89, 99, 100, 101, 105, 120, 128, 129, 132, 133, 137, 145, 150, 153, 155, 159, 167, 174, 177, 187, 198, 208, 209, 219, 221, 228, 230, 251, 256, 258, 261, 266, 280, 280, 294, 296, 304, 308, 322, 337, 338, 342, 346, 348, 370, 379, 391, 394, 403, 412, 422, 428, 445, 452, 453, 460, 471, 547, 563, 595, 608, 618, 626, 636, 642, 647, 677, 699, 704, 711, 714, 725, 740, 825, 840, 889, 892], "q = (1, 0, 1/2)": [44, 44, 46, 46, 58, 58, 70, 70, 81, 81, 84, 84, 91, 91, 101, 101, 108, 108, 123, 123, 130, 130, 136, 136, 149, 149, 154, 154, 166, 166, 172, 172, 188, 188, 215, 215, 223, 223, 225, 225, 250, 250, 265, 265, 267, 267, 290, 290, 306, 306, 312, 312, 325, 325, 350, 350, 363, 363, 384, 384, 397, 397, 415, 415, 437, 437, 452, 452, 471, 471, 558, 558, 611, 611, 619, 619, 638, 638, 653, 653, 707, 707, 709, 709, 734, 734, 832, 832, 890, 890], "q = (1/2, 1/2, 0)": [44, 56, 58, 60, 63, 66, 68, 73, 74, 80, 90, 90, 99, 101, 104, 109, 112, 116, 118, 120, 125, 129, 137, 141, 146, 149, 149, 159, 164, 168, 173, 177, 191, 194, 212, 219, 226, 226, 232, 242, 243, 253, 255, 258, 275, 280, 289, 290, 297, 308, 318, 319, 328, 330, 342, 346, 368, 374, 376, 382, 387, 405, 418, 422, 425, 433, 441, 454, 461, 479, 551, 568, 570, 601, 614, 630, 638, 640, 671, 680, 690, 693, 708, 725, 754, 754, 796, 801, 891, 894], "q = (1/2, 1/2, 1/2)": [49, 53, 58, 61, 62, 64, 70, 72, 74, 76, 87, 89, 98, 102, 107, 108, 111, 117, 120, 120, 129, 135, 137, 141, 143, 148, 154, 160, 163, 167, 176, 176, 182, 188, 215, 221, 222, 226, 242, 242, 244, 248, 254, 256, 271, 283, 287, 290, 300, 309, 316, 319, 327, 331, 343, 351, 370, 375, 378, 381, 386, 390, 412, 412, 430, 440, 453, 456, 463, 473, 565, 570, 592, 595, 602, 618, 632, 632, 665, 690, 694, 702, 705, 724, 749, 758, 798, 800, 892, 892]}, "dispersion_cm-1": {"(ζ, 0, 0)": {"ζ = 0": [0, 0, 0, 44, 46, 58, 67, 79, 79, 79, 85, 89, 92, 96, 102, 108, 114, 116, 119, 121, 128, 133, 137, 140, 141, 146, 146, 155, 157, 161, 170, 172, 180, 187, 190, 198, 224, 225, 226, 241, 246, 251, 264, 268, 277, 282, 283, 291, 292, 302, 309, 311, 321, 334, 335, 363, 365, 371, 379, 392, 393, 397, 413, 422, 435, 448, 451, 457, 473, 479, 548, 574, 576, 588, 610, 627, 644, 644, 647, 690, 692, 726, 732, 733, 742, 747, 783, 834, 889, 892], "ζ = 1/2*": [26, 26, 39, 46, 52, 57, 65, 78, 79, 81, 86, 86, 89, 96, 99, 102, 108, 113, 122, 124, 129, 134, 135, 135, 142, 147, 150, 155, 157, 167, 174, 176, 188, 189, 195, 203, 219, 222, 230, 240, 249, 251, 262, 264, 276, 276, 280, 295, 296, 302, 305, 317, 328, 331, 341, 357, 361, 370, 378, 386, 399, 401, 412, 422, 431, 446, 452, 456, 465, 475, 547, 567, 585, 605, 610, 625, 637, 646, 647, 691, 697, 698, 723, 726, 734, 743, 809, 837, 889, 892], "ζ = 1": [39, 45, 48, 49, 55, 63, 67, 75, 78, 83, 84, 88, 89, 89, 99, 100, 101, 105, 120, 128, 129, 132, 133, 137, 145, 150, 153, 155, 159, 167, 174, 177, 187, 198, 208, 209, 219, 221, 228, 230, 251, 256, 258, 261, 266, 280, 280, 294, 296, 304, 308, 322, 337, 338, 342, 346, 348, 370, 379, 391, 394, 403, 412, 422, 428, 445, 452, 453, 460, 471, 547, 563, 595, 608, 618, 626, 636, 642, 647, 677, 699, 704, 711, 714, 725, 740, 825, 840, 889, 892]}, "(0, ζ, 0)": {"ζ = 0": [0, 0, 0, 43, 46, 58, 67, 77, 79, 80, 89, 92, 95, 96, 101, 106, 115, 118, 119, 121, 128, 133, 140, 141, 144, 146, 148, 155, 159, 161, 170, 172, 180, 186, 190, 198, 224, 225, 226, 232, 243, 247, 264, 268, 281, 283, 289, 291, 292, 295, 304, 309, 311, 335, 335, 362, 371, 372, 375, 393, 397, 406, 413, 422, 433, 451, 457, 457, 473, 484, 547, 574, 576, 589, 623, 629, 632, 644, 647, 692, 719, 726, 730, 742, 747, 758, 771, 783, 892, 899], "ζ = 1/2*": [43, 54, 57, 61, 63, 66, 70, 73, 76, 84, 85, 89, 99, 103, 106, 107, 113, 114, 119, 121, 127, 129, 140, 140, 145, 149, 150, 158, 161, 166, 173, 180, 193, 193, 213, 222, 223, 228, 229, 241, 248, 249, 251, 259, 275, 283, 292, 293, 294, 299, 312, 321, 331, 338, 342, 344, 369, 370, 377, 380, 387, 404, 417, 423, 426, 430, 441, 457, 460, 478, 551, 569, 573, 604, 607, 628, 638, 640, 678, 681, 690, 695, 705, 724, 750, 755, 797, 801, 891, 894], "ζ = 1": [39, 45, 48, 49, 55, 63, 67, 75, 78, 83, 84, 88, 89, 89, 99, 100, 101, 105, 120, 128, 129, 132, 133, 137, 145, 150, 153, 155, 159, 167, 174, 177, 187, 198, 208, 209, 219, 221, 228, 230, 251, 256, 258, 261, 266, 280, 280, 294, 296, 304, 308, 322, 337, 338, 342, 346, 348, 370, 379, 391, 394, 403, 412, 422, 428, 445, 452, 453, 460, 471, 547, 563, 595, 608, 618, 626, 636, 642, 647, 677, 699, 704, 711, 714, 725, 740, 825, 840, 889, 892]}, "(0, 0, ζ)": {"ζ = 0": [0, 0, 0, 45, 46, 58, 67, 79, 79, 80, 85, 89, 92, 96, 102, 105, 114, 119, 119, 121, 128, 137, 140, 141, 146, 146, 148, 155, 160, 161, 170, 180, 180, 190, 194, 198, 224, 225, 226, 239, 246, 259, 264, 268, 277, 282, 283, 291, 292, 302, 306, 309, 311, 334, 335, 338, 363, 371, 383, 392, 393, 397, 413, 422, 439, 448, 451, 457, 473, 474, 574, 576, 586, 588, 626, 627, 644, 647, 690, 692, 718, 726, 733, 740, 742, 747, 778, 783, 889, 892], "ζ = 1/4*": [13, 14, 28, 39, 40, 60, 69, 76, 80, 82, 86, 88, 93, 95, 98, 104, 114, 117, 121, 121, 129, 135, 137, 141, 145, 151, 151, 155, 157, 163, 170, 173, 187, 190, 196, 200, 214, 217, 235, 241, 248, 259, 267, 268, 275, 278, 290, 292, 292, 297, 302, 313, 317, 327, 339, 341, 363, 370, 382, 389, 395, 398, 414, 420, 441, 448, 451, 454, 476, 476, 574, 576, 586, 587, 624, 625, 647, 649, 690, 691, 719, 724, 734, 739, 743, 746, 778, 782, 889, 891], "ζ = 1/2": [25, 25, 28, 28, 53, 53, 72, 72, 84, 84, 86, 86, 94, 94, 100, 100, 115, 115, 121, 121, 132, 132, 136, 136, 152, 152, 155, 155, 159, 159, 170, 170, 189, 189, 202, 202, 208, 208, 241, 241, 254, 254, 267, 267, 276, 276, 290, 290, 294, 294, 307, 307, 324, 324, 340, 340, 366, 366, 384, 384, 397, 397, 416, 416, 447, 447, 451, 451, 478, 478, 575, 575, 586, 586, 623, 623, 650, 650, 690, 690, 721, 721, 737, 737, 744, 744, 780, 780, 890, 890]}}, "density_of_states": {"bin_width_cm-1": 50, "percent_of_modes": [3, 12, 14, 9, 8, 8, 7, 7, 5, 4, 0, 3, 5, 3, 5, 2, 1, 2]}, "mean_frequency_cm-1": 329, "mean_frequency_by_element_cm-1": {"Bi": 100, "W": 195, "Te": 187, "O": 417}, "debye_temperature_of_the_mean_frequency_K": 632, "widest_gap_cm-1": 63, "branch_groups": [{"branches": 70, "range_cm-1": [0, 484], "kinetic_energy_percent": {"O": 59, "Bi": 17, "Te": 16}}, {"branches": 16, "range_cm-1": [547, 759], "kinetic_energy_percent": {"O": 92}}, {"branches": 2, "range_cm-1": [771, 840], "kinetic_energy_percent": {"O": 91}}, {"branches": 2, "range_cm-1": [889, 899], "kinetic_energy_percent": {"O": 97}}], "zero_point_energy_meV_per_atom": 61.2, "vibrational_free_energy_meV_per_atom": {"50 K": 61, "100 K": 58, "200 K": 46, "298 K": 25, "600 K": -75, "1000 K": -264}, "vibrational_entropy_J_per_K_mol_atoms": {"50 K": 2.6, "100 K": 7.5, "200 K": 16.6, "298 K": 23.7, "600 K": 38.9, "1000 K": 51.1}, "isochoric_heat_capacity_J_per_K_mol_atoms": {"50 K": 4.7, "100 K": 9.8, "200 K": 16.2, "298 K": 19.6, "600 K": 23.2, "1000 K": 24.3}, "isochoric_specific_heat_at_298_K_J_per_g_K": 0.289, "mean_on_site_force_constant_N_per_m": {"Bi": 168, "W": 765, "Te": 444, "O": 208}, "rms_displacement_along_one_axis_at_298_K_Å": {"Bi": 0.088, "W": 0.076, "Te": 0.079, "O": 0.105}, "rms_displacement_along_one_axis_at_0_K_Å": {"Bi": 0.032, "W": 0.029, "Te": 0.033, "O": 0.061}, "rms_displacement_by_axis_at_298_K_Å": {"Bi": {"a": 0.086, "b": 0.092, "c": 0.087}, "W": {"a": 0.09, "b": 0.068, "c": 0.068}, "Te": {"a": 0.078, "b": 0.082, "c": 0.078}, "O": {"a": 0.108, "b": 0.102, "c": 0.104}}}, "ground_state": {"method": "r²SCAN+rVV10", "program": "dft", "energy_above_hull_meV_per_atom": 0, "magnetic_order": "none"}, "notes_on_the_results": {"notes": ["The zone's boundary is listed only where a wave doubles the cell. The softest mode there has 46% of its kinetic energy on Bi, 19% on Te, 17% on O and 17% on W. O moves furthest.", "The displacements are rough, since they rest on long waves that slide layers, chains or molecules past one another.", "The remaining notes are on the crystal's structure and ground state.", "The ground state's band edges weren't searched for again with spin–orbit coupling, so its gap with that may be too wide."]}, "run_times": {"this_property": ["r²SCAN+rVV10 single point, 208 runs: from 17 s (30 atoms, 64 k-points) to 1.8 min (60 atoms, 32 k-points) on 16 vCPUs, summing to 3.9 h.", "r²SCAN DFPT permittivity and Born charges with their ground state (30 atoms, 24 k-points, further k-points of its own for the field's response): 24 s on 16 vCPUs (AMD EPYC).", "phonopy, phonon spectrum and thermal properties from given force constants (30 atoms): 12 s on 4 vCPUs (AMD EPYC).", "phonopy, phonon density of states from given force constants (30 atoms): 6 s on 4 vCPUs (AMD EPYC).", "phonopy, phonon dispersion from given force constants (30 atoms): 2 s on 4 vCPUs (AMD EPYC).", "Together these used 62 vCPU-hours."]}}